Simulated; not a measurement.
{"formula": "Au5ZnGa", "space_group": "Cmcm", "property": "orbital make-up of the electronic states", "method": {"name": "r²SCAN, with Löwdin's projections of the states", "program": "our DFT code", "known_error": "In our tests on 61 crystals, our DFT code and VASP agreed within 0.05 eV on a centre and 1 point on a share nine times in ten, but another choice of orbitals often changes a share by 10 to 60% of itself, and typically moves a centre by 0.1 eV, or by 0.3 for an early metal's d and 0.7 for a metal's p."}, "notes": ["Our DFT code projects the states on free atoms' orbitals, made orthogonal by Löwdin's method, and our own script averages over energy, so counts and shares are approximate.", "A shell's centre is the mean energy of the middle 80% of its filled states, over all its element's atoms, and its marks are the means around their 10% and 90% points. Its count includes its share of the bonds, so a formally empty shell has one too.", "In our tests against measurement (in arXiv:1505.05245 and arXiv:2007.11150), r²SCAN put the d states of Zn and Cd 1.6 to 3.2 eV too high.", "Energies are from the Fermi level, and states are counted down to −12 eV, or −17 for Zn 3d, Ga 4s and Ga 4p. A shell may have gaps between its marks, so its centre is a mean and needn't be a level. Weight in a distant band can pull a mark far out, and the centre too.", "Densities of states are of both spins, and are converged to about 5%, except beside narrow peaks and in dips. Those at the Fermi level are averaged over about 0.1 eV, so beside a steep edge they take in its tail.", "These states are calculated without spin–orbit coupling, which would split Au 5d."], "caution": "Some of these results are doubtful; see the notes after them.", "structure": {"cell": {"a": 7.464, "b": 5.947, "c": 10.927}, "sites": [["Au", "4c", 0, 0.0334, 0.25], ["Au", "16h", 0.1946, 0.3613, 0.1082], ["Zn", "4a", 0, 0, 0], ["Ga", "4c", 0, 0.6175, 0.25]], "relaxed_in": "r²SCAN", "starting_structure": "a calculated one from the Alexandria database"}, "values": {"filled_shells": {"Au 5d": {"electrons_per_atom": 9.7, "centre_eV": -4.71, "lower_mark_eV": -6.6, "upper_mark_eV": -2.9}, "Zn 3d": {"electrons_per_atom": 10.0, "centre_eV": -7.73, "lower_mark_eV": -8.1, "upper_mark_eV": -6.5}, "Ga 4s": {"electrons_per_atom": 1.4, "centre_eV": -6.73, "lower_mark_eV": -9.5, "upper_mark_eV": -1.3}, "Ga 4p": {"electrons_per_atom": 2.5, "centre_eV": -4.04, "lower_mark_eV": -7.5, "upper_mark_eV": -0.5}}, "states_at_the_fermi_level_per_eV_per_atom": 0.27, "mean_states_per_eV_per_atom_in_ranges_from_the_fermi_level": {"−1.5 to 0 eV": 0.29, "−0.3 to 0 eV": 0.27, "0 to 0.3 eV": 0.27, "0 to 1.5 eV": 0.25}, "shares_at_the_fermi_level_percent": {"Ga 4p": 25, "Au 5d": 21, "Ga 4s": 5, "the rest": 49}, "states_at_the_fermi_level_per_eV_per_atom_of_its_element": {"Au 5d": 0.079, "Zn 3d": 0.005, "Ga 4s": 0.1, "Ga 4p": 0.47}}, "ground_state": {"method": "r²SCAN", "program": "our DFT code", "energy_above_hull_meV_per_atom": 23, "magnetic_order": "none"}, "notes_on_the_results": {"notes": ["Within 1.5 eV of the Fermi level the density of states, per eV and atom and averaged over about 0.1 eV, is highest (0.31) at −0.75 eV. Within 1.5 eV of the Fermi level it is lowest (0.23) at +0.70 eV.", "The rest of the states lies in shells that aren't named, such as most elements' outer s, or in no orbital, as between the atoms. At the Fermi level it is so large that the named shells are a poor description. Most metals' empty p shells aren't projected on, so their neighbours' counts and shares take in part of that weight."]}, "run_times": {"this_property": ["Our DFT code, r²SCAN single point with density of states (14 atoms, 256 k-points, 1,176-point k-mesh for the density of states): 40 s on 16 vCPUs (AMD EPYC)."]}}